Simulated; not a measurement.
{"formula": "Y4MgTe5", "space_group": "I4/m", "property": "optical response and colour of a metal", "method": {"name": "r²SCAN+rVV10", "program": "dft", "known_error": "In our tests on 21 metals, its reflectance near 633 nm missed the measured one by 4 percentage points in the median, but by 19 to 28 in copper, TiN and AuAl₂, and in an earlier test by 38 in VN."}, "notes": ["The spectrum is that of independent particles, without local fields or spin–orbit coupling. The free electrons' damping isn't calculated, but taken as 0.1 eV. The transitions between bands are smeared by 0.1 eV, and their lifetimes, which would smooth peaks and dips, are left out.", "A reflectance is a flat surface's at normal incidence, and the colour is that of its mirror reflection in daylight. They and ε are means over polarisations. The film is free-standing and has that mean ε, and the sunlight is AM1.5G. The sphere is far smaller than the wavelength, and a value for a range is a mean over photon energy. The dip is the lowest clear local minimum from 390 to 750 nm, and its place is only rough.", "The lowest plasmon is taken as the first energy at which ε₁ rises through zero with an ε₂ under 2, or under 5 if that zero is sharp. The strongest peak of energy loss can lie far higher."], "structure": {"cell": {"a": 9.658, "c": 6.097}, "sites": [["Y", "8h", 0.1915, 0.407, 0], ["Mg", "2a", 0, 0, 0], ["Te", "2b", 0, 0, 0.5], ["Te", "8h", 0.0994, 0.7158, 0]], "relaxed_in": "r²SCAN+rVV10", "starting_structure": "a calculated one from the Alexandria database"}, "values": {"unscreened_plasma_energy_of_free_electrons_eV": 3.58, "least_unscreened_plasma_energy_over_polarisations_eV": 3.01, "polarisation_of_plasmon_and_onset": "along c", "lowest_plasmon_eV": 2.07, "interband_onset_eV": null, "width_of_clear_window_above_plasmon_eV": 0.0, "reflectance_percent": {"450 nm": 17, "550 nm": 13, "633 nm": 35, "650 nm": 40}, "permittivity_at_633_nm": {"ε1": -0.98, "ε2": 3.2}, "dip_in_reflectance": {"wavelength_nm": 520, "reflectance_percent": 11}, "interband_ε2": {"0.5 eV": 53, "0.75 eV": 24, "1 eV": 13, "1.25 eV": 6.5, "1.5 eV": 5.5, "2 eV": 2.8, "3 eV": 2.7, "5 eV": 9.3}, "plasmonic_quality_−ε1/ε2_at_633_nm": 0.31, "colour_CIELAB": {"L*": 48, "a*": 26, "b*": 1, "C*": 27}, "sunlight_absorbed_by_an_opaque_piece_percent": 51, "daylight_through_a_10_nm_film_percent": 77, "width_of_hyperbolic_range_eV": 0.0, "absorption_of_a_small_sphere_in_water_um2_per_um3": {"400 to 700 nm": 20, "700 to 1350 nm": 18}, "mean_interband_ε2_from_800_to_2500_nm": 17}, "ground_state": {"method": "r²SCAN+rVV10", "program": "dft", "energy_above_hull_meV_per_atom": 90, "magnetic_order": "none"}, "notes_on_the_results": {"notes": ["The free electrons' plasma energy is 3.58 eV (3.0 across c and 4.5 along c). The plasmon is given for light polarised along c, where the crystal conducts best. With the transitions between bands, the lowest plasmon lies at 2.07 eV, where that polarisation's ε₁ rises through zero and ε₂, with the free electrons' part, is 1.5. By axis, the lowest plasmons are: none under 8 eV (a zero at 2.08 eV is too damped) across c and 2.07 eV along c.", "Up to 8 eV, the mean ε₂ of the transitions between bands has a local peak of 12 at 5.9 eV. For light polarised along c, the ε₂ of the transitions between bands is already over 1 at 0.3 eV, the lowest energy that is looked at, so no onset is given. It is over 1 at the plasmon, so no clear window, in which it would stay under 1, opens there.", "At 633 nm, depending on the polarisation, it reflects 33% across c and 39% along c, a contrast of 6 points.", "Between 0.5 and 5 eV, a small sphere of it in water absorbs with its most prominent peak at 1.78 eV, where its cross-section for each volume is 57 μm² per μm³ and ε is −3.4 + 2.0i for the polarisation that absorbs most. The sphere's plasmon needs ε₁ near −3.5 and a small ε₂.", "From 5.93 eV to 6.00 eV, ε₁ is negative for one polarisation and positive for another. But to count as hyperbolic it has to be larger in size than ε₂ in both, and no such range is 0.05 eV wide. Within that stretch it comes nearest at 5.96 eV, where ε is 0.46 + 11i across c and −0.57 + 12i along c."]}, "run_times": {"this_property": ["r²SCAN+rVV10 single point with independent-particle optics (10 atoms, 256 k-points, 128-point k-mesh for the optics, 168 bands, k·p interpolation between the k-points): 28 s on 16 vCPUs (AMD EPYC)."]}}